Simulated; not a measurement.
{"formula": "BaAl2Si2", "space_group": "Pnma", "property": "Seebeck coefficient against doping and temperature", "of": {"carriers": "holes"}, "method": {"name": "Boltzmann equation at a constant relaxation time, on r²SCAN's bands with spin–orbit coupling", "program": "The DFT code and BoltzTraP2 26.3.1", "known_error": "In our tests on six undoped semimetals at 300 K, it had the wrong sign in four, and missed the measured coefficients by 9 to 177 μV/K. In later tests with the DFT code on ScAs and WSi₂, whose bands overlap by over 1 eV, it had the right signs, and missed their small coefficients by up to 7 μV/K. Our only test on a doped crystal whose bands overlap by over 0.1 eV in r²SCAN was Cu₃SbSe₄, which is really a semiconductor, and there it missed measured coefficients by up to 340 μV/K. Our checks add no k-points between the lines that a note describes, so a value can occasionally be off by several times what they show, above all where many bands cross near an edge, as in a supercell."}, "notes": ["Each mass is that of one parabolic band with as many holes and the same conductivity or Seebeck coefficient. Those are of the holes alone, and count the undoped crystal's own among them.", "The values without an axis are for grains of all orientations side by side.", "While one sign of carrier conducts, the coefficient depends on how the relaxation time changes with energy, and not on its length. The second set of values has scattering in proportion to the density of states, which in doped crystals missed measurements by more, nearly always falling short, and sometimes had the wrong sign. Among undoped semimetals it had the measured sign in CoSi, NbP, NbAs, TaAs and ScAs, but on r²SCAN's bands not in Fe₂VAl.", "The highest power factor is sought among the dopings of 10¹⁷ to 10²¹ per cm³ that give the coefficient the carriers' own sign, and leave the Fermi level within 0.5 eV of the overlap.", "Doping only moves the Fermi level in the static crystal's bands, which is crude at 10²¹ per cm³. Phonon drag and polarons are left out, and whether the crystal can be so doped or so heated isn't calculated."], "caution": "Some of these results are doubtful; see the notes after them.", "values": {"net_doping_per_cm3": [1e+18, 1e+19, 1e+20, 1e+21], "seebeck_coefficient_microvolt_per_K": {"300 K": [4, 5, 8, 27], "600 K": [null, null, 7, 53], "900 K": [-14, -12, 5, 70]}, "seebeck_coefficient_with_scattering_by_density_of_states_microvolt_per_K": {"300 K": [-9, -8, -5, 12], "600 K": [null, null, -21, 25], "900 K": [-44, -43, -34, 23]}, "seebeck_coefficient_by_axis_microvolt_per_K": {"a": {"300 K": [8, 8, 13, 40], "600 K": [null, null, null, 65], "900 K": [null, null, null, 81]}, "b": {"300 K": [-1, -1, -2, null], "600 K": [null, null, null, null], "900 K": [null, null, null, null]}, "c": {"300 K": [null, null, null, null], "600 K": [null, null, null, null], "900 K": [null, null, null, null]}}, "conductivity_over_relaxation_time_1e18_per_ohm_m_s": {"300 K": [null, null, 20, null], "600 K": [null, null, null, null], "900 K": [null, null, null, null]}, "conductivity_over_relaxation_time_by_axis_1e18_per_ohm_m_s": {"a": {"300 K": [16, 16, 16, 47], "600 K": [null, null, 18, 47], "900 K": [null, null, null, 46]}, "b": {"300 K": [35, 35, 35, null], "600 K": [null, null, null, null], "900 K": [null, null, null, null]}, "c": {"300 K": [null, null, null, null], "600 K": [null, null, null, null], "900 K": [null, null, null, null]}}, "undoped_seebeck_coefficient_microvolt_per_K": {"300 K": 4, "600 K": null, "900 K": -14}, "undoped_seebeck_coefficient_with_scattering_by_density_of_states_microvolt_per_K": {"300 K": -9, "600 K": null, "900 K": -44}, "undoped_seebeck_coefficient_by_axis_microvolt_per_K": {"a": {"300 K": 7, "600 K": null, "900 K": null}, "b": {"300 K": -1, "600 K": null, "900 K": null}, "c": {"300 K": null, "600 K": null, "900 K": null}}, "undoped_conductivity_over_relaxation_time_1e18_per_ohm_m_s": {"300 K": null, "600 K": null, "900 K": null}, "undoped_conductivity_over_relaxation_time_by_axis_1e18_per_ohm_m_s": {"a": {"300 K": 16, "600 K": null, "900 K": null}, "b": {"300 K": 35, "600 K": null, "900 K": null}, "c": {"300 K": null, "600 K": null, "900 K": null}}, "undoped_carriers_of_each_sign_per_cm3": {"300 K": 9.9e+19, "600 K": 1.3e+20, "900 K": 1.8e+20}, "fermi_level_below_the_valence_band_top_eV": {"300 K": [0.1, 0.1, 0.13, 0.36], "600 K": [0.09, 0.1, 0.13, 0.36], "900 K": [0.09, 0.09, 0.12, 0.35]}, "conductivity_mass_in_electron_masses": {"300 K": [null, null, 0.35, null], "600 K": [null, null, null, null], "900 K": [null, null, null, null]}, "seebeck_mass_in_electron_masses": {"300 K": [0.72, 0.71, 0.62, null], "600 K": [null, null, 0.71, 0.95], "900 K": [0.78, 0.78, 0.8, 0.96]}, "highest_power_factor_over_relaxation_time_1e10_W_per_m_K2_s": {"300 K": null, "600 K": null, "900 K": null}, "doping_at_that_power_factor_per_cm3": {"300 K": null, "600 K": null, "900 K": null}, "seebeck_coefficient_at_that_power_factor_microvolt_per_K": {"300 K": null, "600 K": null, "900 K": null}, "overlap_of_these_bands_eV": 0.22}, "structure": {"cell": {"a": 10.156, "b": 4.234, "c": 10.898}, "sites": [["Ba", "4c", 0.2479, 0.25, 0.1751], ["Al", "4c", 0.0407, 0.25, 0.8824], ["Al", "4c", 0.1005, 0.25, 0.4528], ["Si", "4c", 0.3539, 0.25, 0.4589], ["Si", "4c", 0.477, 0.25, 0.844]], "relaxed_in": "r²SCAN", "starting_structure": "a measured one from the Crystallography Open Database"}, "ground_state": {"method": "r²SCAN", "program": "dft", "energy_above_hull_meV_per_atom": 0, "magnetic_order": "none"}, "notes_on_the_results": {"notes": ["The undoped crystal's own electrons and holes change the coefficient by 10 μV/K or more up to 10²⁰ per cm³ at 300 K, up to 10²⁰ at 600 K and up to 10²¹ at 900 K, and the second set's often at heavier doping and lower temperature too. Those values, of which some even have their sign reversed, hang on the overlap, and on giving electrons and holes the same relaxation time. r²SCAN can close a real gap. HSE06 gives these bands no gap.", "The bands have an overlap of 0.22 eV, against an overlap of 0.23 eV without spin–orbit coupling. A narrow gap or an overlap can change much with the method, and these results with it.", "Within 0.3 eV of their top, the valence bands have maxima at Γ (one valley) and at a point near k = (0.06, 0.1, 0) (2 valleys, 0.04 eV lower). Here k is in the reciprocal axes of the conventional cell. Valleys with a barrier of under 15 meV between them count as one. Where two bands cross, the interpolation can make the crossing look like a valley.", "The sums count the calculated bands' states within 1.2 eV of the band edges, with BoltzTraP2's limit on the Fermi function's argument (fd._FD_XMAX) set to 60. For the second set, our script finds the mean squared velocity at each energy in bins of 0.005 meV, on up to eight randomly shifted k-meshes.", "BoltzTraP2 interpolated the bands from 1,550 k-points that symmetry leaves distinct, and misses further points near the edges by about 2 meV. The crystal's lattice planes lie up to 10.9 Å apart, so each k-point near a band edge was put on a line of 16 across the zone, at right angles to those planes. As a check, the sums were repeated with lines of half as many, and with a Fourier series that is smoother from one line to the next, and on a coarser mesh of the interpolated bands, each time with other random shifts. That changes the given tables of Seebeck coefficients and conductivities by 5% or less, with a coefficient's size taken as at least 86 μV/K and at most 500. Any that it changes by over 5%, or doesn't give, is null, as is an axis's coefficient wherever its conductivity is. So is any mass or power factor that rests on one, or itself changes by over 10%, or whose best doping isn't settled.", "If the real crystal has a gap, even HSE06 may leave it too narrow or closed, since the structure was relaxed without one, which can move the bonds that set it.", "The undoped values hang on the overlap, and the coefficient above all on the assumption that electrons and holes have the same relaxation time. At 300 K the two sets disagree even in its sign, so the bands alone don't settle it."]}, "run_times": {"this_property": ["r²SCAN+SOC single point with band energies, 8 runs (20 atoms, 126 k-points): from 39 s (bands at 24 k-points) to 3.2 min (bands at 254 k-points) on 16 vCPUs, summing to 17 min.", "BoltzTraP2, band interpolation and Boltzmann transport, 4 runs (20 atoms, 17 bands): from 27 s to 49 s (both of those: 1,550 irreducible k-points) on 4 vCPUs (AMD EPYC), summing to 2.4 min.", "BoltzTraP2, band interpolation and search for valleys (20 atoms, 17 bands, 592 irreducible k-points): 8 s on 4 vCPUs (AMD EPYC).", "Together these used 4.7 vCPU-hours."]}}